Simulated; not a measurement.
{"formula": "WMo2Te4Se2", "space_group": "P3m1", "property": "Pockels effect", "method": {"name": "r²SCAN perturbation theory for χ⁽²⁾, the Raman tensors and the Born charges, and r²SCAN+rVV10 finite displacements for the vibrations at Γ, in a clamped cell at 0 K and at low optical frequency", "program": "The DFT code, with our own scripts for combining those by Veithen, Gonze and Ghosez's formula", "known_error": "The error of these figures isn't known, since our tests against measurement counted no such run."}, "notes": ["The values leave out spin–orbit coupling.", "The remaining notes are on the crystal's structure and ground state.", "Without spin–orbit coupling, a narrow gap in r²SCAN+rVV10 of a compound of Sb, Te, Hg or Tl can be too wide as well as too narrow."], "caution": "Some of these results are doubtful; see the notes after them.", "structure": {"cell": {"a": 3.451, "c": 21.477}, "sites": [["W", "1a", 0, 0, 0], ["Mo", "1a", 0, 0, 0.348], ["Mo", "1b", "1/3", "2/3", 0.6826], ["Te", "1a", 0, 0, 0.5974], ["Te", "1a", 0, 0, 0.7677], ["Te", "1b", "1/3", "2/3", 0.2629], ["Te", "1b", "1/3", "2/3", 0.4332], ["Se", "1b", "1/3", "2/3", 0.0752], ["Se", "1b", "1/3", "2/3", 0.9248]], "relaxed_in": "r²SCAN+rVV10", "starting_structure": "a calculated one from the Alexandria database"}, "values": {"largest_r_pm_per_V": null, "largest_n3r_pm_per_V": null, "largest_n3r_over_the_permittivity_along_the_field_pm_per_V": null}, "ground_state": {"method": "r²SCAN+rVV10", "program": "dft", "energy_above_hull_meV_per_atom": 42, "magnetic_order": "none"}, "notes_on_the_results": {"notes": ["This run failed a check, so its figures are only in these notes, as calculated, and aren't given as values. In r²SCAN+rVV10 the least direct gap is only 0.60 eV, under our limit of 0.7 eV, below which a response of third order depends strongly on the gap, and may not be converged.", "The electrons' response keeps r²SCAN's own gap, which is about 1.0 eV on its k-mesh, though a mesh can miss the band edges. The cell is clamped, as above its acoustic resonances, so the part that a piezoelectric strain adds is left out.", "r in pm/V, with its electrons' and its ions' parts in brackets, and x along a and z along c: r₃₃ = −2.50 (−2.43, −0.07), r₂₂ = +0.32 (+0.29, +0.03), r₅₁ = +0.20 (+0.19, +0.01), r₁₃ = +0.07 (+0.07, 0.00), and symmetry gives the rest.", "The largest coefficient for any polarisation of the light and direction of the field is 2.50 pm/V, for light polarised along c and a field along c. The clamped permittivity along that field is 6.63.", "Of that coefficient, taken as positive, the electrons give +2.43 pm/V and the ions +0.07. The ions' largest parts come from the vibrations at 28 cm⁻¹ (+0.05 pm/V, with its kinetic energy 40% on Te, 24% on W, 20% on Se and 15% on Mo), 292 cm⁻¹ (+0.02 pm/V, with 48% on Se and 41% on W) and 295 cm⁻¹ (+0.02 pm/V, with 64% on Mo and 24% on Te).", "The electrons' refractive index n at low frequency is 4.152 for light polarised across c and 2.561 along it. A field E changes the refractive index n by −n³rE/2.", "The product n³r reaches 42.0 pm/V, for about the same light and field as r.", "The ratio of n³r to the clamped permittivity along the field reaches 6.33 pm/V, for about the same light and field as r.", "The remaining notes are on the crystal's structure and ground state.", "In a separate calculation of its elastic constants at 0 K, a strain lowered the structure's energy, so it came out mechanically unstable. These values are for it undistorted."]}, "run_times": {"this_property": ["r²SCAN DFPT Raman tensors and χ⁽²⁾ with their ground state (9 atoms, 98 k-points, 675-point k-mesh for the density and further k-points of its own for the field's response): 16 min on 16 vCPUs (Intel Xeon).", "r²SCAN+rVV10 finite-difference Γ-point phonons with their ground state (9 atoms, 225 k-points): 64 s on 16 vCPUs (AMD EPYC).", "r²SCAN DFPT permittivity and Born charges with their ground state (9 atoms, 225 k-points, further k-points of its own for the field's response): 65 s on 16 vCPUs (Intel Xeon).", "Together these used 4.7 vCPU-hours."]}}